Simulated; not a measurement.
{"formula": "Sc2S3", "space_group": "Fddd", "property": "barrier to an ion's migration", "of": {"ion": "Sc", "charge": 3, "mechanism": "interstitial", "path": "the easiest"}, "method": {"name": "r²SCAN in a supercell, on paths from nudged elastic bands in the learned potential PET-MAD", "program": "The DFT code, with UPET 0.3.1 and ASE 3.30 for the paths", "known_error": "For insulators' own interstitials we have compared only four barriers with measurements, and plain r²SCAN was 0.2 to 0.4 eV too low for F in three fluorites, and 0.06 for Ag in AgBr; the highest of those barriers is about 1.0 eV."}, "notes": ["The barrier is the least energy, above the lowest form of one isolated interstitial, at which the hops that were found join into an endless path. The energy to make the interstitial, its binding to other defects, and zero-point motion are left out.", "The potential's own values, the hops' lengths and the size corrections come from structures that the learned potential PET-MAD relaxed and DFT didn't. The potential was trained on r²SCAN, and has no notion of charge.", "Each energy has its own size correction, for the strain between the defect and its periodic copies, which the potential finds in a cell of 240 atoms. By a sum over point charges, the charge's interaction with its copies makes the barrier too high by about 2.8 eV divided by the static permittivity, which wasn't calculated.", "The ions may move in turn, so at the saddle the one that moves farthest needn't be in the bottleneck.", "Fixed settings of the search for hops, unless a run says otherwise: BFGS relaxes the defect's forms to 0.015 eV/Å or for 150 steps, whichever comes first. A band starts with 5 to 9 images between its ends, and has springs of 1 eV/Å² and the improved tangent. FIRE moves it to 0.3 eV/Å or for 25 steps, and then, with its top image climbing and looser limits for the others, to 0.04 eV/Å or for 80 steps. A band that passes a resting place is split there. A top image that hasn't settled is then moved on its own, by BFGS. A hop is given up if its ends relax to other places, if over 0.12 eV/Å is left on its top image, or if an atom jumps over 2.2 Å between images. In a larger cell BFGS relaxes each form and saddle to 0.01 eV/Å or for 110 steps, with a saddle kept from moving along its band. Any band still running 120 minutes into the search is stopped, and so is any relaxation at 180 minutes.", "Fixed settings of DFT's correction of a hop: it takes up to 10 quasi-Newton steps, which start from the potential's force constants and move no atom over 0.2 Å. They end once the next is predicted to change the energy by under 0.02 eV, or 0.06 after the last that is allowed, and that change is added. A saddle whose first forces reach 0.15 eV/Å (rms) is also tested by a step off it, if any step is left.", "The remaining notes are on the crystal's structure and ground state.", "The gap in r²SCAN is typically 20 to 30% too narrow, by our tests."], "structure": {"origin_choice": 2, "cell": {"a": 7.414, "b": 10.418, "c": 22.121}, "sites": [["Sc", "16g", 0.125, 0.125, 0.0414], ["Sc", "16g", 0.125, 0.125, 0.3775], ["S", "16e", 0.3654, 0.125, 0.125], ["S", "32h", 0.1166, 0.3702, 0.2056]], "relaxed_in": "r²SCAN", "starting_structure": "a calculated one from the Materials Project"}, "values": {"barrier_eV": 2.05, "path_crosses_the_crystal": "along ⟨110⟩, or along a like direction in a separate row", "hops_calculated_in_DFT": [{"between": "two like interstitial sites", "atoms_move_by_Å": [3.66, 3.66], "saddle_above_the_lowest_form_eV": 2.05}, {"between": "two like interstitial sites", "atoms_move_by_Å": [3.72, 3.63], "saddle_above_the_lowest_form_eV": 2.17}], "neighbours_of_the_ion_that_moves_farthest": {"at_the_limiting_saddle": "6 S at 2.49 to 2.68 Å and 8 Sc at 3.70 to 3.86 Å", "nearest_other_atom_there": "S at 4.45 Å", "nearest_S_there_had_they_not_moved": "2.57 to 2.80 Å"}, "size_correction_in_the_barrier_eV": -0.22, "by_the_learned_potential_alone": {"barrier_eV": 2.1, "energies_along_the_limiting_hop_without_size_correction_eV": [0.0, 1.04, 2.0, 2.31, 1.5, 0.93, 1.45, 2.31, 2.01, 1.1, 0.0], "limiting_hop_bows_by_Å": 1.0}}, "ground_state": {"method": "r²SCAN", "program": "dft", "energy_above_hull_meV_per_atom": 0, "magnetic_order": "none"}, "notes_on_the_results": {"notes": ["The supercell has 60 atoms and repeats every 10.4 Å, with the crystal's lattice held. The interstitial is made by adding Sc³⁺, against a uniform background charge, so no polaron goes with it. A real interstitial may take a lower charge than that.", "As the potential relaxes it, without DFT, the interstitial is at (0.13, 0.13, 0.54), with 6 S at 2.59 Å and 9 Sc at 3.74 to 3.79 Å.", "In the potential, and before any correction for the cell's size, the limiting hop has a resting place on the way, 1.38 eV below the saddle.", "On the potential's interstitial and saddle, r²SCAN found forces of 0.08 eV/Å (rms). Relaxing them in r²SCAN moved atoms by up to 0.04 Å. That took 1 step for the interstitial and 1 step for the saddle.", "Joining hops into one network in all three directions takes 2.17 eV, by a calculation that rests partly on structures which only the potential relaxed.", "In the supercell the potential has 2.31 eV for the saddle that limits its own easiest path, and on the same structures, with no atom moved, a second potential, PET-OMat, has 2.18 eV.", "The search follows a limited number of forms and hops, and can miss a lower path. Of 7 candidate hops, all were followed to a saddle, and 2 of those proved to be several hops in a row."]}, "run_times": {"this_property": ["The learned potential PET-MAD, relaxations and nudged elastic bands for an interstitial's hops (61 atoms, at least 7 paths, minima and saddles relaxed again with 241 atoms): 16 min on 16 vCPUs (Intel Xeon).", "The learned potential PET-MAD, finite-difference Hessian to precondition DFT's steps, 3 runs (61 atoms): 39 to 59 s each on 4 vCPUs (AMD EPYC), summing to 2.5 min.", "r²SCAN single point, 6 runs (61 atoms, 1 k-point, charged cell): 13 to 22 s each on 4 vCPUs (AMD EPYC), summing to 1.7 min.", "Together these used 4.5 vCPU-hours."]}}